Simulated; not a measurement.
{"formula": "Bi3MnS6", "space_group": "P2_1/m", "property": "altermagnetism and spin splitting", "method": {"name": "r²SCAN", "program": "dft", "known_error": "Its classing of a given order agreed with a second analysis for all 137 antiferromagnets in our tests, so it is as sure as the calculated order and structure."}, "notes": ["In the calculated order, spins are opposed in all of the Mn–Mn pairs at 3.61 Å and in none at 3.94 Å. The real crystal's pattern can be another.", "The values leave out spin–orbit coupling.", "The remaining notes are on the crystal's structure and ground state.", "r²SCAN can choose the wrong magnetic order, or give one to a crystal that really has none."], "caution": "The crystal's structure or ground state is in some doubt; see the notes after the results.", "values": {"is_altermagnet": false, "largest_spin_moment_within_a_sphere_μB": 3.65}, "structure": {"cell": {"a": 9.739, "b": 3.939, "c": 13.117, "beta": 100.57}, "sites": [["Bi", "2e", 0.1162, 0.25, 0.1189], ["Bi", "2e", 0.3745, 0.25, 0.8719], ["Bi", "2e", 0.654, 0.25, 0.4273], ["Mn", "2e", 0.0228, 0.25, 0.617], ["S", "2e", 0.1266, 0.25, 0.472], ["S", "2e", 0.4388, 0.25, 0.0938], ["S", "2e", 0.488, 0.25, 0.6798], ["S", "2e", 0.8242, 0.25, 0.3012], ["S", "2e", 0.8488, 0.25, 0.0406], ["S", "2e", 0.8823, 0.25, 0.7407]], "relaxed_in": "r²SCAN", "starting_structure": "a calculated one from the Alexandria database"}, "ground_state": {"method": "r²SCAN", "program": "dft", "energy_above_hull_meV_per_atom": 62, "magnetic_order": "antiferromagnetic"}, "notes_on_the_results": {"notes": ["It isn't an altermagnet, since an inversion takes one spin's atoms to the other's, which makes the two spins' bands the same at every k-point. None of the orders that were searched is one.", "The remaining notes are on the crystal's structure and ground state.", "Without a U, the gap in r²SCAN of a compound with moments on an open d shell can be several times too narrow."]}}